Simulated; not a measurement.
{"formula": "RuIrB2", "space_group": "P-6m2", "property": "plasma frequency and Fermi velocity", "method": {"name": "r²SCAN", "program": "The DFT code and BoltzTraP2 26.3.1", "known_error": "In our tests on 28 metals, its plasma frequencies missed the measured ones by 13% in the median and were mostly too high, most of all in the magnets Fe and FeSn, at 1.7 and 2.6 times the measured."}, "notes": ["BoltzTraP2 interpolated the bands from 364 irreducible k-points. The sums over the Fermi surface are at 300 K, without spin–orbit coupling. The plasma frequency is Drude's, unscreened. All electrons are taken to have one mean free path λ, which isn't calculated. Correlations that make electrons heavier are left out."], "values": {"plasma_frequency_eV": 5.69, "rms_fermi_velocity_1e5_m_per_s": 6.53, "resistivity_times_mean_free_path_1e-16_ohm_m2": 10.4, "lowest_plasma_frequency_eV": 3.37, "highest_plasma_frequency_eV": 6.55, "resistivity_times_mean_free_path_along_best_axis_1e-16_ohm_m2": 7.89, "resistivity_times_mean_free_path_along_worst_axis_1e-16_ohm_m2": 28.0}, "structure": {"cell": {"a": 2.934, "c": 5.555}, "sites": [["Ru", "1a", 0, 0, 0], ["Ir", "1b", 0, 0, 0.5], ["B", "2h", "1/3", "2/3", 0.2472]], "relaxed_in": "r²SCAN", "starting_structure": "a calculated one from the Alexandria database"}, "ground_state": {"method": "r²SCAN", "program": "dft", "energy_above_hull_meV_per_atom": 21, "magnetic_order": "none"}, "notes_on_the_results": {"notes": ["The plasma frequency is 6.55 eV in the ab plane and 3.37 along c, with a root mean square of 5.69. On their own k-mesh, these sums have 0.30 states per eV and atom at the Fermi level.", "The resistivity times λ is 7.89 × 10⁻¹⁶ Ω m² in the ab plane and 28.0 along c, with a harmonic mean of 10.4."]}, "run_times": {"this_property": ["r²SCAN single point with band energies, 3 runs (4 atoms, 1,183 k-points): from 8 s (bands at 150 k-points) to 12 s (bands at 320 k-points) on 4 vCPUs (AMD EPYC), summing to 28 s.", "BoltzTraP2, band interpolation and Boltzmann transport, 2 runs (4 atoms, 2 bands): 6 s (150 irreducible k-points) and 8 s (364 irreducible k-points) on 4 vCPUs (AMD EPYC).", "Together these used 2.8 vCPU-minutes."]}}